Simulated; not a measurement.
{"formula": "Rb3LiPb4", "space_group": "Cmcm", "property": "band gap", "method": {"name": "HSE06, without phonons or spin–orbit coupling, but for the values that name the coupling", "program": "dft", "known_error": "In our tests on 27 semiconductors to which it gave under 1 eV, HSE06 missed the measured gap by 0.2 eV on average."}, "notes": ["HSE06's band edges were sought on its k-mesh, at points where the ground state's bands lie at or near their edges, and where its own levels pointed to a narrower gap. So a place that symmetry doesn't fix is usually taken from those bands, and is only rough.", "The change that spin–orbit coupling makes to the gap is from HSE06 made self-consistent with it.", "In our tests on 16 gaps under 4 eV, HSE06 with the coupling was 0.2 eV narrower than measured on average, and it can be 1 eV narrower in an ionic crystal.", "Coordinates of k are in the reciprocal axes of the conventional cell."], "structure": {"cell": {"a": 7.242, "b": 16.422, "c": 10.658}, "sites": [["Rb", "4c", 0, 0.2227, 0.25], ["Rb", "8f", 0, 0.3868, 0.5428], ["Li", "4a", 0, 0, 0], ["Pb", "8f", 0, 0.1671, 0.6069], ["Pb", "8g", 0.219, 0.9663, 0.25]], "relaxed_in": "r²SCAN", "starting_structure": "a calculated one from the Materials Project"}, "values": {"band_gap_eV": 0.55, "gap_type": "indirect", "valence_top_at": "zone-boundary point k = (0.5, 0.5, 0)", "conduction_bottom_at": "near k = (0, 1, 0.33)", "least_direct_gap_eV": 0.84, "least_direct_gap_at": "zone-boundary point k = (0.5, 0.5, 0)", "band_gap_with_spin_orbit_eV": 0.65, "least_direct_gap_with_spin_orbit_eV": 0.79}, "ground_state": {"method": "r²SCAN", "program": "dft", "energy_above_hull_meV_per_atom": 0, "band_gap_eV": 0.55, "band_gap_with_spin_orbit_eV": 0.61, "magnetic_order": "none"}, "run_times": {"this_property": ["HSE06 single point with band energies, 2 runs (16 atoms, 36 k-points): 36 s (bands at 1 k-point) and 44 s (bands at 3 k-points) on 32 vCPUs (Intel Xeon).", "HSE06 single point with band energies (16 atoms, 6 k-points, bands at 2 k-points): 17 s on 16 vCPUs (Intel Xeon).", "HSE06+SOC single point with band energies (16 atoms, 6 k-points, bands at 2 k-points): 93 s on 32 vCPUs (Intel Xeon).", "Together these used 97 vCPU-minutes."]}}